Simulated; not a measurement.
{"formula": "CaAu2Ge2", "space_group": "I4/mmm", "property": "orbital make-up of the electronic states", "method": {"name": "r²SCAN, with Löwdin's projections of the states", "program": "our DFT code", "known_error": "In our tests on 61 crystals, our DFT code and VASP agreed within 0.05 eV on a centre and 1 point on a share nine times in ten, but another choice of orbitals often changes a share by 10 to 60% of itself, and typically moves a centre by 0.1 eV, or by 0.3 for an early metal's d and 0.7 for a metal's p."}, "notes": ["Our DFT code projects the states on free atoms' orbitals, made orthogonal by Löwdin's method, and our own script averages over energy, so counts and shares are approximate.", "A shell's centre is the mean energy of the middle 80% of its filled states, over all its element's atoms, and its marks are the means around their 10% and 90% points. Its count includes its share of the bonds, so a formally empty shell has one too.", "Energies are from the Fermi level, and states are counted down to −12 eV, or −17 for Ge 4s and Ge 4p. A shell may have gaps between its marks, so its centre is a mean and needn't be a level. Weight in a distant band can pull a mark far out, and the centre too.", "Densities of states are of both spins, and are converged to about 5%, except beside narrow peaks and in dips. Those at the Fermi level are averaged over about 0.1 eV, so beside a steep edge they take in its tail.", "The rest of the states lies in shells that aren't named, such as most elements' outer s, or in no orbital, as between the atoms. Most metals' empty p shells aren't projected on, so their neighbours' counts and shares take in part of that weight.", "The empty d shell of Ca is projected on for the shares, and not for the counts.", "The d shell of Ca is wide enough to take in part of the neighbours' states, so its weight at the Fermi level can be too high.", "These states are calculated without spin–orbit coupling, which would split Au 5d."], "values": {"filled_shells": {"Au 5d": {"electrons_per_atom": 9.7, "centre_eV": -5.15, "lower_mark_eV": -6.5, "upper_mark_eV": -3.4}, "Ge 4s": {"electrons_per_atom": 1.6, "centre_eV": -9.01, "lower_mark_eV": -11.3, "upper_mark_eV": -2.3}, "Ge 4p": {"electrons_per_atom": 3.3, "centre_eV": -3.63, "lower_mark_eV": -7.3, "upper_mark_eV": -0.7}}, "states_at_the_fermi_level_per_eV_per_atom": 0.28, "mean_states_per_eV_per_atom_in_ranges_from_the_fermi_level": {"−1.5 to 0 eV": 0.39, "−0.3 to 0 eV": 0.3, "0 to 0.3 eV": 0.27, "0 to 1.5 eV": 0.25}, "shares_at_the_fermi_level_percent": {"Ge 4p": 48, "Ca 3d": 16, "Au 5d": 14, "Ge 4s": 6, "the rest": 15}, "states_at_the_fermi_level_per_eV_per_atom_of_its_element": {"Ca 3d": 0.22, "Au 5d": 0.099, "Ge 4s": 0.045, "Ge 4p": 0.33}}, "structure": {"cell": {"a": 4.456, "c": 10.295}, "sites": [["Ca", "2a", 0, 0, 0], ["Au", "4d", 0, 0.5, 0.25], ["Ge", "4e", 0, 0, 0.3818]], "relaxed_in": "r²SCAN", "starting_structure": "a measured one from the Crystallography Open Database"}, "ground_state": {"method": "r²SCAN", "program": "our DFT code", "energy_above_hull_meV_per_atom": 40, "magnetic_order": "none"}, "notes_on_the_results": {"notes": ["Within 1.5 eV of the Fermi level the density of states, per eV and atom and averaged over about 0.1 eV, is highest (0.46) at −1.10 eV. It stays above half of that from −2.78 to +0.88 eV. Within 1.5 eV of the Fermi level it is lowest (0.19) at +1.20 eV."]}, "run_times": {"this_property": ["Our DFT code, r²SCAN single point with density of states, 2 runs (5 atoms, 9×9×9 k-mesh, 16×16×16 k-mesh for the density of states): 27 to 28 s each on 4 vCPUs (AMD EPYC).", "Of these, the runs added for the analysis of the shells (methods run: r²SCAN) used 1.9 vCPU-minutes.", "Of these, the runs added for the analysis of the Fermi level (methods run: r²SCAN) used 1.8 vCPU-minutes.", "A calculation may also rest on runs that weren't added for it."]}}